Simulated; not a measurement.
{"material": "amorphous Hf₀.₆Ti₀.₄O₂ on 4H-SiC", "family": "amorphous insulators on GaN and silicon carbide", "design": {"channel": "4H-SiC", "host": "Hf", "guest": "Ti", "share": 0.4, "nitrogen": 0}, "what": "one periodic stack of amorphous Hf₀.₆Ti₀.₄O₂ and 4H-SiC(0001), with two interfaces", "formula": "Hf18Ti12C120H24O72Si120", "method": "Quenched from the melt with the learned potential PET-MAD, and partly relaxed in r²SCAN with the channel's inner planes held. The barriers use this stack's line-up, HSE06 edges for the channel, and dielectric-dependent PBE0 edges for the vibrating glass. The channel is two mirrored halves, whose backs are capped with hydrogen and face each other across a gap.", "check_against_measurements": {"summary": "Barriers for holes were compared with 18 photoemission values from three groups, mostly of simple oxides on GaN. A change of insulator within one group's values was 0.63 eV off, against 1.03 eV for predicting no change, but among the metal oxides alone it was hardly better than predicting no change. Barriers for electrons failed the same check (1.6 eV off, no better than no change), and oxynitrides, the interface's own dipole and the other properties are unchecked.", "properties": {"barrier for holes": {"bar": "missed, with an error in a change of 0.63 eV, where 0.5 was allowed and predicting no change gives 1.03", "least_change_taken_as_resolved": "0.65 eV"}}, "failed": {"barrier for electrons": "an error in a change of 1.63 eV, against a bar of 0.50 and 1.60 for predicting no change"}}, "known_limit": "Against 12 measured cases on GaN and SiC, ten of this method's conduction edges were within about 0.8 eV, as often high as low. MgO's was about 3 eV too low, and that of an oxide of Al and Ti 1.5 eV too high. So a change in the barrier for electrons between insulators was no better than predicting none.", "caveats": ["By our own rule, a cell is partly crystallised if its cations' strongest Bragg peak is over half a perfect crystal's. Glassy ones have 0.15 to 0.4 of it, and some lie between.", "The hybrid's gaps of these glasses can miss those of real films by about 2 eV either way. Silica's is 9.9 eV against a measured 8.9 (Afanas'ev and Stesmans, 2000), and MgO's barriers on GaN are 2.3 eV for holes and 0.1 for electrons, against a measured 1.2 and 2.8 (Supardan and colleagues, 2019)."], "against_photoemission": "This very pair wasn't compared. In the check's HfO₂ on 4H-SiC, the insulator's conduction edge over the channel's valence edge is 0.23 eV above one group's measured value, and the barrier for holes is 0.57 eV above one group's measured value. This design may miss by another amount.", "quench_ps": 13.8, "partly_crystallised": false, "strongest_bragg_peak_of_the_cations": 0.329, "barriers_ev": {"electrons": 0.055, "holes": 2.141}, "r2scan_gap_at_one_k_point_ev": 1.233, "largest_force_left_ev_angstrom": 0.068, "structure_from_learned_potential": {"lattice_angstrom": [[9.228, 5.328, 0.0], [-9.228, 5.328, 0.0], [0.0, 0.0, 43.253]], "sites_fractional": [["Si", 0.0021, 0.5034, 0.6336], ["Si", 0.1713, 0.8381, 0.6331], ["Si", 0.0022, 0.0018, 0.6337], ["Si", 0.1704, 0.3345, 0.6339], ["Si", 0.3327, 0.6664, 0.6344], ["Si", 0.3358, 0.1669, 0.6335], ["Si", 0.5028, 0.5034, 0.6342], ["Si", 0.6728, 0.8332, 0.6353], ["Si", 0.501, 0.0012, 0.6322], ["Si", 0.6738, 0.335, 0.6338], ["Si", 0.8348, 0.6658, 0.6341], ["Si", 0.8361, 0.1653, 0.6307], ["C", 0.1697, 0.6697, 0.619], ["C", 0.3361, 0.0019, 0.6182], ["C", 0.1697, 0.1679, 0.6192], ["C", 0.3361, 0.5023, 0.6192], ["C", 0.5029, 0.8329, 0.621], ["C", 0.5039, 0.3357, 0.6206], ["C", 0.6689, 0.6674, 0.6193], ["C", 0.8346, 0.9979, 0.6181], ["C", 0.6681, 0.1664, 0.6181], ["C", 0.836, 0.5014, 0.6188], ["C", 0.0022, 0.8339, 0.6199], ["C", 0.0032, 0.3356, 0.6195], ["Si", 0.1672, 0.6672, 0.5754], ["Si", 0.3336, 0.0002, 0.5749], ["Si", 0.1671, 0.1669, 0.5756], ["Si", 0.3339, 0.5006, 0.5756], ["Si", 0.5006, 0.8329, 0.576], ["Si", 0.5007, 0.334, 0.576], ["Si", 0.6669, 0.6669, 0.5757], ["Si", 0.8331, 0.9989, 0.5751], ["Si", 0.6665, 0.1666, 0.5749], ["Si", 0.8336, 0.5003, 0.5754], ["Si", 0.0001, 0.8332, 0.5758], ["Si", 0.0008, 0.3341, 0.5755], ["C", 0.1667, 0.5, 0.5609], ["C", 0.3333, 0.8333, 0.5609], ["C", 0.1667, 1.0, 0.5609], ["C", 0.3333, 0.3333, 0.5609], ["C", 0.5, 0.6667, 0.5609], ["C", 0.5, 0.1667, 0.5609], ["C", 0.6667, 0.5, 0.5609], ["C", 0.8333, 0.8333, 0.5609], ["C", 0.6667, 1.0, 0.5609], ["C", 0.8333, 0.3333, 0.5609], ["C", 0.0, 0.6667, 0.5609], ["C", 0.0, 0.1667, 0.5609], ["Si", 0.1667, 0.5, 0.5172], ["Si", 0.3333, 0.8333, 0.5172], ["Si", 0.1667, 1.0, 0.5172], ["Si", 0.3333, 0.3333, 0.5172], ["Si", 0.5, 0.6667, 0.5172], ["Si", 0.5, 0.1667, 0.5172], ["Si", 0.6667, 0.5, 0.5172], ["Si", 0.8333, 0.8333, 0.5172], ["Si", 0.6667, 1.0, 0.5172], ["Si", 0.8333, 0.3333, 0.5172], ["Si", 0.0, 0.6667, 0.5172], ["Si", 0.0, 0.1667, 0.5172], ["C", 0.1667, 0.6667, 0.5026], ["C", 0.3333, 0.0, 0.5026], ["C", 0.1667, 0.1667, 0.5026], ["C", 0.3333, 0.5, 0.5026], ["C", 0.5, 0.8333, 0.5026], ["C", 0.5, 0.3333, 0.5026], ["C", 0.6667, 0.6667, 0.5026], ["C", 0.8333, 0.0, 0.5026], ["C", 0.6667, 0.1667, 0.5026], ["C", 0.8333, 0.5, 0.5026], ["C", 0.0, 0.8333, 0.5026], ["C", 0.0, 0.3333, 0.5026], ["Si", 0.1667, 0.6667, 0.4589], ["Si", 0.3333, 0.0, 0.4589], ["Si", 0.1667, 0.1667, 0.4589], ["Si", 0.3333, 0.5, 0.4589], ["Si", 0.5, 0.8333, 0.4589], ["Si", 0.5, 0.3333, 0.4589], ["Si", 0.6667, 0.6667, 0.4589], ["Si", 0.8333, 0.0, 0.4589], ["Si", 0.6667, 0.1667, 0.4589], ["Si", 0.8333, 0.5, 0.4589], ["Si", 0.0, 0.8333, 0.4589], ["Si", 0.0, 0.3333, 0.4589], ["C", 1.0, 0.5, 0.4445], ["C", 0.1667, 0.8333, 0.4445], ["C", 0.0, 0.0, 0.4445], ["C", 0.1667, 0.3333, 0.4445], ["C", 0.3333, 0.6667, 0.4445], ["C", 0.3333, 0.1667, 0.4445], ["C", 0.5, 0.5, 0.4445], ["C", 0.6667, 0.8333, 0.4445], ["C", 0.5, 1.0, 0.4445], ["C", 0.6667, 0.3333, 0.4445], ["C", 0.8333, 0.6667, 0.4445], ["C", 0.8333, 0.1667, 0.4445], ["Si", 1.0, 0.5, 0.4007], ["Si", 0.1667, 0.8333, 0.4007], ["Si", 0.0, 0.0, 0.4007], ["Si", 0.1667, 0.3333, 0.4007], ["Si", 0.3333, 0.6667, 0.4007], ["Si", 0.3333, 0.1667, 0.4007], ["Si", 0.5, 0.5, 0.4007], ["Si", 0.6667, 0.8333, 0.4007], ["Si", 0.5, 1.0, 0.4007], ["Si", 0.6667, 0.3333, 0.4007], ["Si", 0.8333, 0.6667, 0.4007], ["Si", 0.8333, 0.1667, 0.4007], ["C", 0.1667, 0.6667, 0.3862], ["C", 0.3333, 0.0, 0.3862], ["C", 0.1667, 0.1667, 0.3862], ["C", 0.3333, 0.5, 0.3862], ["C", 0.5, 0.8333, 0.3862], ["C", 0.5, 0.3333, 0.3862], ["C", 0.6667, 0.6667, 0.3862], ["C", 0.8333, 0.0, 0.3862], ["C", 0.6667, 0.1667, 0.3862], ["C", 0.8333, 0.5, 0.3862], ["C", 0.0, 0.8333, 0.3862], ["C", 0.0, 0.3333, 0.3862], ["H", 0.1667, 0.6667, 0.3614], ["H", 0.3333, 0.0, 0.3614], ["H", 0.1667, 0.1667, 0.3614], ["H", 0.3333, 0.5, 0.3614], ["H", 0.5, 0.8333, 0.3614], ["H", 0.5, 0.3333, 0.3614], ["H", 0.6667, 0.6667, 0.3614], ["H", 0.8333, 0.0, 0.3614], ["H", 0.6667, 0.1667, 0.3614], ["H", 0.8333, 0.5, 0.3614], ["H", 0.0, 0.8333, 0.3614], ["H", 0.0, 0.3333, 0.3614], ["Si", 0.9964, 0.5005, 0.0003], ["Si", 0.1616, 0.8305, 0.9983], ["Si", 0.999, 0.9979, 0.9984], ["Si", 0.1664, 0.3346, 0.9997], ["Si", 0.3249, 0.665, 0.999], ["Si", 0.3339, 0.1736, 0.9985], ["Si", 0.4999, 0.5048, 0.0013], ["Si", 0.6631, 0.835, 0.9995], ["Si", 0.4982, 0.9992, 0.9999], ["Si", 0.6646, 0.3326, 0.0006], ["Si", 0.8296, 0.6696, 0.0004], ["Si", 0.8321, 0.1686, 0.9995], ["C", 0.1622, 0.6667, 0.0148], ["C", 0.3301, 0.0014, 0.0124], ["C", 0.1641, 0.1667, 0.0137], ["C", 0.3307, 0.5008, 0.0145], ["C", 0.4953, 0.8306, 0.0142], ["C", 0.4999, 0.3364, 0.0148], ["C", 0.6657, 0.6708, 0.0149], ["C", 0.8322, 0.0011, 0.0134], ["C", 0.6657, 0.1664, 0.0148], ["C", 0.831, 0.5023, 0.0147], ["C", 0.998, 0.8332, 0.0143], ["C", 0.9989, 0.3341, 0.014], ["Si", 0.166, 0.667, 0.0581], ["Si", 0.3324, 0.0002, 0.0572], ["Si", 0.1661, 0.1664, 0.0576], ["Si", 0.3326, 0.5002, 0.0581], ["Si", 0.499, 0.8325, 0.0579], ["Si", 0.4998, 0.3336, 0.0582], ["Si", 0.6667, 0.6676, 0.0584], ["Si", 0.8332, 0.0002, 0.0576], ["Si", 0.6667, 0.1665, 0.0582], ["Si", 0.8332, 0.5008, 0.0582], ["Si", 1.0, 0.8333, 0.0579], ["Si", 0.9999, 0.3334, 0.058], ["C", 0.1667, 0.5, 0.0726], ["C", 0.3333, 0.8333, 0.0726], ["C", 0.1667, 1.0, 0.0726], ["C", 0.3333, 0.3333, 0.0726], ["C", 0.5, 0.6667, 0.0726], ["C", 0.5, 0.1667, 0.0726], ["C", 0.6667, 0.5, 0.0726], ["C", 0.8333, 0.8333, 0.0726], ["C", 0.6667, 1.0, 0.0726], ["C", 0.8333, 0.3333, 0.0726], ["C", 0.0, 0.6667, 0.0726], ["C", 0.0, 0.1667, 0.0726], ["Si", 0.1667, 0.5, 0.1164], ["Si", 0.3333, 0.8333, 0.1164], ["Si", 0.1667, 1.0, 0.1164], ["Si", 0.3333, 0.3333, 0.1164], ["Si", 0.5, 0.6667, 0.1164], ["Si", 0.5, 0.1667, 0.1164], ["Si", 0.6667, 0.5, 0.1164], ["Si", 0.8333, 0.8333, 0.1164], ["Si", 0.6667, 1.0, 0.1164], ["Si", 0.8333, 0.3333, 0.1164], ["Si", 0.0, 0.6667, 0.1164], ["Si", 0.0, 0.1667, 0.1164], ["C", 0.1667, 0.6667, 0.131], ["C", 0.3333, 0.0, 0.131], ["C", 0.1667, 0.1667, 0.131], ["C", 0.3333, 0.5, 0.131], ["C", 0.5, 0.8333, 0.131], ["C", 0.5, 0.3333, 0.131], ["C", 0.6667, 0.6667, 0.131], ["C", 0.8333, 0.0, 0.131], ["C", 0.6667, 0.1667, 0.131], ["C", 0.8333, 0.5, 0.131], ["C", 0.0, 0.8333, 0.131], ["C", 0.0, 0.3333, 0.131], ["Si", 0.1667, 0.6667, 0.1747], ["Si", 0.3333, 0.0, 0.1747], ["Si", 0.1667, 0.1667, 0.1747], ["Si", 0.3333, 0.5, 0.1747], ["Si", 0.5, 0.8333, 0.1747], ["Si", 0.5, 0.3333, 0.1747], ["Si", 0.6667, 0.6667, 0.1747], ["Si", 0.8333, 0.0, 0.1747], ["Si", 0.6667, 0.1667, 0.1747], ["Si", 0.8333, 0.5, 0.1747], ["Si", 0.0, 0.8333, 0.1747], ["Si", 0.0, 0.3333, 0.1747], ["C", 1.0, 0.5, 0.1891], ["C", 0.1667, 0.8333, 0.1891], ["C", 0.0, 0.0, 0.1891], ["C", 0.1667, 0.3333, 0.1891], ["C", 0.3333, 0.6667, 0.1891], ["C", 0.3333, 0.1667, 0.1891], ["C", 0.5, 0.5, 0.1891], ["C", 0.6667, 0.8333, 0.1891], ["C", 0.5, 1.0, 0.1891], ["C", 0.6667, 0.3333, 0.1891], ["C", 0.8333, 0.6667, 0.1891], ["C", 0.8333, 0.1667, 0.1891], ["Si", 1.0, 0.5, 0.2328], ["Si", 0.1667, 0.8333, 0.2328], ["Si", 0.0, 0.0, 0.2328], ["Si", 0.1667, 0.3333, 0.2328], ["Si", 0.3333, 0.6667, 0.2328], ["Si", 0.3333, 0.1667, 0.2328], ["Si", 0.5, 0.5, 0.2328], ["Si", 0.6667, 0.8333, 0.2328], ["Si", 0.5, 1.0, 0.2328], ["Si", 0.6667, 0.3333, 0.2328], ["Si", 0.8333, 0.6667, 0.2328], ["Si", 0.8333, 0.1667, 0.2328], ["C", 0.1667, 0.6667, 0.2474], ["C", 0.3333, 0.0, 0.2474], ["C", 0.1667, 0.1667, 0.2474], ["C", 0.3333, 0.5, 0.2474], ["C", 0.5, 0.8333, 0.2474], ["C", 0.5, 0.3333, 0.2474], ["C", 0.6667, 0.6667, 0.2474], ["C", 0.8333, 0.0, 0.2474], ["C", 0.6667, 0.1667, 0.2474], ["C", 0.8333, 0.5, 0.2474], ["C", 0.0, 0.8333, 0.2474], ["C", 0.0, 0.3333, 0.2474], ["H", 0.1667, 0.6667, 0.2722], ["H", 0.3333, 0.0, 0.2722], ["H", 0.1667, 0.1667, 0.2722], ["H", 0.3333, 0.5, 0.2722], ["H", 0.5, 0.8333, 0.2722], ["H", 0.5, 0.3333, 0.2722], ["H", 0.6667, 0.6667, 0.2722], ["H", 0.8333, 0.0, 0.2722], ["H", 0.6667, 0.1667, 0.2722], ["H", 0.8333, 0.5, 0.2722], ["H", 0.0, 0.8333, 0.2722], ["H", 0.0, 0.3333, 0.2722], ["Hf", 0.054, 0.5102, 0.7657], ["O", 0.8218, 0.6571, 0.6717], ["O", 0.1761, 0.5292, 0.7278], ["Ti", 0.1758, 0.1748, 0.7491], ["O", 0.836, 0.8169, 0.9062], ["O", 0.104, 0.6587, 0.8516], ["Ti", 0.0667, 0.0098, 0.8191], ["Ti", 0.3484, 0.0341, 0.7009], ["O", 0.5617, 0.4473, 0.8102], ["Hf", 0.3203, 0.4925, 0.7014], ["O", 0.6306, 0.2068, 0.7901], ["O", 0.8532, 0.1077, 0.9038], ["O", 0.5027, 0.5232, 0.9636], ["O", 0.8629, 0.862, 0.8228], ["O", 0.8444, 0.3829, 0.7574], ["O", 0.8771, 0.3729, 0.837], ["O", 0.3082, 0.8641, 0.7242], ["O", 0.5715, 0.1072, 0.9058], ["O", 0.3076, 0.355, 0.735], ["O", 0.6621, 0.4906, 0.7358], ["Hf", 0.3665, 0.363, 0.9319], ["O", 0.5034, 0.6205, 0.7275], ["O", 0.6936, 0.3249, 0.671], ["O", 0.2963, 0.6566, 0.9618], ["O", 0.0175, 0.0875, 0.8535], ["Hf", 0.1817, 0.868, 0.7606], ["Ti", 0.2166, 0.3732, 0.8179], ["Ti", 0.8233, 0.8779, 0.7743], ["O", 0.0764, 0.4723, 0.9082], ["Hf", 0.8115, 0.4966, 0.9358], ["O", 0.5374, 0.1747, 0.7202], ["Ti", 0.1655, 0.6567, 0.9316], ["O", 0.6069, 0.8506, 0.9017], ["O", 0.228, 0.046, 0.7307], ["Hf", 0.6978, 0.6416, 0.8289], ["O", 0.6349, 0.4902, 0.9158], ["Hf", 0.4021, 0.681, 0.8738], ["O", 0.7442, 0.0609, 0.8404], ["Hf", 0.6381, 0.6839, 0.9273], ["O", 0.0373, 0.6731, 0.7372], ["O", 0.1433, 0.1774, 0.7909], ["Hf", 0.8094, 0.2044, 0.8073], ["O", 0.3176, 0.6572, 0.6731], ["Hf", 0.6566, 0.0165, 0.9318], ["O", 0.5011, 0.0118, 0.6712], ["Hf", 0.7919, 0.9504, 0.869], ["Ti", 0.927, 0.5103, 0.865], ["O", 0.1413, 0.9676, 0.9066], ["O", 0.3913, 0.8227, 0.8417], ["O", 0.8364, 0.1702, 0.9607], ["O", 0.3379, 0.1503, 0.6712], ["Hf", 0.2072, 0.1309, 0.8781], ["Ti", 0.641, 0.3091, 0.7516], ["O", 0.4344, 0.563, 0.9083], ["Ti", 0.2298, 0.8112, 0.8301], ["O", 0.8046, 0.8372, 0.7295], ["O", 0.1416, 0.8093, 0.9604], ["Hf", 0.4964, 0.4931, 0.7657], ["Ti", 0.0037, 0.8485, 0.931], ["O", 0.8177, 0.6714, 0.9615], ["O", 0.0114, 0.5245, 0.6709], ["O", 0.6089, 0.7265, 0.8545], ["O", 0.3091, 0.9964, 0.7957], ["O", 0.8259, 0.1507, 0.6686], ["O", 0.1722, 0.339, 0.9612], ["O", 0.0195, 0.1427, 0.73], ["O", 0.9913, 0.6667, 0.9147], ["O", 0.2946, 0.2401, 0.8359], ["O", 0.4575, 0.2793, 0.7667], ["O", 0.1602, 0.7036, 0.7904], ["O", 0.1862, 0.3456, 0.6712], ["O", 0.3447, 0.2092, 0.9618], ["O", 0.1696, 0.2592, 0.9064], ["O", 0.2691, 0.4944, 0.8501], ["O", 0.8158, 0.5851, 0.8529], ["O", 0.7293, 0.087, 0.721], ["O", 0.3353, 0.4922, 0.7899], ["Hf", 0.4521, 0.2128, 0.8121], ["O", 0.6615, 0.8371, 0.9609], ["O", 0.1907, 0.8512, 0.6714], ["Ti", 0.6688, 0.156, 0.6911], ["O", 0.0202, 0.91, 0.7762], ["O", 0.6893, 0.8314, 0.6736], ["O", 0.0424, 0.357, 0.7964], ["Hf", 0.0129, 0.2848, 0.9273], ["Hf", 0.8581, 0.0161, 0.7016], ["O", 0.2984, 0.745, 0.9032], ["O", 0.816, 0.0348, 0.7813], ["O", 0.5133, 0.9965, 0.9631], ["Hf", 0.6847, 0.65, 0.7038], ["O", 0.7946, 0.3785, 0.8977], ["O", 0.9857, 0.4934, 0.9622], ["O", 0.6748, 0.3356, 0.9633], ["O", 0.4045, 0.2519, 0.8982], ["O", 0.6669, 0.6943, 0.7831], ["Hf", 0.1486, 0.6754, 0.6995], ["O", 0.9942, 0.0086, 0.6707], ["Ti", 0.5881, 0.2658, 0.8903], ["O", 0.503, 0.518, 0.6728], ["O", 0.0001, 0.9804, 0.9609], ["O", 0.555, 0.223, 0.8505], ["O", 0.1629, 0.9495, 0.8446]]}, "structure_after_r2scan": {"lattice_angstrom": [[9.228, 5.328, 0.0], [-9.228, 5.328, 0.0], [0.0, 0.0, 43.253]], "sites_fractional": [["Si", 0.0012, 0.5021, 0.6337], ["Si", 0.1706, 0.837, 0.6332], ["Si", 0.0015, 0.0013, 0.6339], ["Si", 0.1699, 0.3331, 0.634], ["Si", 0.3321, 0.6651, 0.6344], ["Si", 0.3347, 0.1655, 0.6336], ["Si", 0.5024, 0.5021, 0.6341], ["Si", 0.672, 0.8322, 0.6353], ["Si", 0.5002, 0.9997, 0.6323], ["Si", 0.6731, 0.3337, 0.634], ["Si", 0.8342, 0.6647, 0.6341], ["Si", 0.8354, 0.1644, 0.6308], ["C", 0.1691, 0.6687, 0.6192], ["C", 0.3355, 0.0008, 0.6183], ["C", 0.1691, 0.1668, 0.6193], ["C", 0.3356, 0.5012, 0.6194], ["C", 0.5021, 0.8319, 0.6211], ["C", 0.5032, 0.3344, 0.6208], ["C", 0.6684, 0.6665, 0.6193], ["C", 0.8343, 0.9975, 0.6183], ["C", 0.6675, 0.1654, 0.6182], ["C", 0.8352, 0.5003, 0.6189], ["C", 0.0017, 0.8334, 0.6201], ["C", 0.0027, 0.3346, 0.6196], ["Si", 0.1671, 0.667, 0.5755], ["Si", 0.3334, 0.0, 0.575], ["Si", 0.167, 0.1666, 0.5756], ["Si", 0.3338, 0.5004, 0.5756], ["Si", 0.5005, 0.8326, 0.576], ["Si", 0.5006, 0.3337, 0.576], ["Si", 0.6669, 0.6668, 0.5757], ["Si", 0.8331, 0.9987, 0.5751], ["Si", 0.6664, 0.1664, 0.5749], ["Si", 0.8335, 0.5, 0.5755], ["Si", 0.0001, 0.8331, 0.5759], ["Si", 0.0008, 0.3338, 0.5755], ["C", 0.1667, 0.5, 0.5609], ["C", 0.3333, 0.8333, 0.5609], ["C", 0.1667, 1.0, 0.5609], ["C", 0.3333, 0.3333, 0.5609], ["C", 0.5, 0.6667, 0.5609], ["C", 0.5, 0.1667, 0.5609], ["C", 0.6667, 0.5, 0.5609], ["C", 0.8333, 0.8333, 0.5609], ["C", 0.6667, 1.0, 0.5609], ["C", 0.8333, 0.3333, 0.5609], ["C", 0.0, 0.6667, 0.5609], ["C", 0.0, 0.1667, 0.5609], ["Si", 0.1667, 0.5, 0.5172], ["Si", 0.3333, 0.8333, 0.5172], ["Si", 0.1667, 1.0, 0.5172], ["Si", 0.3333, 0.3333, 0.5172], ["Si", 0.5, 0.6667, 0.5172], ["Si", 0.5, 0.1667, 0.5172], ["Si", 0.6667, 0.5, 0.5172], ["Si", 0.8333, 0.8333, 0.5172], ["Si", 0.6667, 1.0, 0.5172], ["Si", 0.8333, 0.3333, 0.5172], ["Si", 0.0, 0.6667, 0.5172], ["Si", 0.0, 0.1667, 0.5172], ["C", 0.1667, 0.6667, 0.5026], ["C", 0.3333, 0.0, 0.5026], ["C", 0.1667, 0.1667, 0.5026], ["C", 0.3333, 0.5, 0.5026], ["C", 0.5, 0.8333, 0.5026], ["C", 0.5, 0.3333, 0.5026], ["C", 0.6667, 0.6667, 0.5026], ["C", 0.8333, 0.0, 0.5026], ["C", 0.6667, 0.1667, 0.5026], ["C", 0.8333, 0.5, 0.5026], ["C", 0.0, 0.8333, 0.5026], ["C", 0.0, 0.3333, 0.5026], ["Si", 0.1667, 0.6667, 0.4589], ["Si", 0.3333, 0.0, 0.4589], ["Si", 0.1667, 0.1667, 0.4589], ["Si", 0.3333, 0.5, 0.4589], ["Si", 0.5, 0.8333, 0.4589], ["Si", 0.5, 0.3333, 0.4589], ["Si", 0.6667, 0.6667, 0.4589], ["Si", 0.8333, 0.0, 0.4589], ["Si", 0.6667, 0.1667, 0.4589], ["Si", 0.8333, 0.5, 0.4589], ["Si", 0.0, 0.8333, 0.4589], ["Si", 0.0, 0.3333, 0.4589], ["C", 1.0, 0.5, 0.4445], ["C", 0.1667, 0.8333, 0.4445], ["C", 0.0, 0.0, 0.4445], ["C", 0.1667, 0.3333, 0.4445], ["C", 0.3333, 0.6667, 0.4445], ["C", 0.3333, 0.1667, 0.4445], ["C", 0.5, 0.5, 0.4445], ["C", 0.6667, 0.8333, 0.4445], ["C", 0.5, 1.0, 0.4445], ["C", 0.6667, 0.3333, 0.4445], ["C", 0.8333, 0.6667, 0.4445], ["C", 0.8333, 0.1667, 0.4445], ["Si", 1.0, 0.5, 0.4007], ["Si", 0.1667, 0.8333, 0.4007], ["Si", 0.0, 0.0, 0.4007], ["Si", 0.1667, 0.3333, 0.4007], ["Si", 0.3333, 0.6667, 0.4007], ["Si", 0.3333, 0.1667, 0.4007], ["Si", 0.5, 0.5, 0.4007], ["Si", 0.6667, 0.8333, 0.4007], ["Si", 0.5, 1.0, 0.4007], ["Si", 0.6667, 0.3333, 0.4007], ["Si", 0.8333, 0.6667, 0.4007], ["Si", 0.8333, 0.1667, 0.4007], ["C", 0.1667, 0.6667, 0.3862], ["C", 0.3333, 0.0, 0.3862], ["C", 0.1667, 0.1667, 0.3862], ["C", 0.3333, 0.5, 0.3862], ["C", 0.5, 0.8333, 0.3862], ["C", 0.5, 0.3333, 0.3862], ["C", 0.6667, 0.6667, 0.3862], ["C", 0.8333, 0.0, 0.3862], ["C", 0.6667, 0.1667, 0.3862], ["C", 0.8333, 0.5, 0.3862], ["C", 0.0, 0.8333, 0.3862], ["C", 0.0, 0.3333, 0.3862], ["H", 0.1667, 0.6667, 0.3614], ["H", 0.3333, 0.0, 0.3614], ["H", 0.1667, 0.1667, 0.3614], ["H", 0.3333, 0.5, 0.3614], ["H", 0.5, 0.8333, 0.3614], ["H", 0.5, 0.3333, 0.3614], ["H", 0.6667, 0.6667, 0.3614], ["H", 0.8333, 0.0, 0.3614], ["H", 0.6667, 0.1667, 0.3614], ["H", 0.8333, 0.5, 0.3614], ["H", 0.0, 0.8333, 0.3614], ["H", 0.0, 0.3333, 0.3614], ["Si", 0.9962, 0.4993, 0.0007], ["Si", 0.1615, 0.8289, 0.9986], ["Si", 0.9989, 0.9962, 0.9987], ["Si", 0.1661, 0.333, 0.9999], ["Si", 0.3247, 0.6636, 0.9994], ["Si", 0.3336, 0.1717, 0.999], ["Si", 0.4994, 0.503, 0.0015], ["Si", 0.6628, 0.8333, 0.9999], ["Si", 0.4986, 0.9982, 0.0], ["Si", 0.6641, 0.331, 0.0009], ["Si", 0.8294, 0.6678, 0.0007], ["Si", 0.832, 0.1669, 0.9998], ["C", 0.1622, 0.6657, 0.015], ["C", 0.3303, 0.0, 0.0123], ["C", 0.1638, 0.1652, 0.0138], ["C", 0.3305, 0.4996, 0.0145], ["C", 0.4951, 0.8297, 0.0142], ["C", 0.4997, 0.3351, 0.0149], ["C", 0.6654, 0.6692, 0.0149], ["C", 0.8322, 0.9996, 0.0134], ["C", 0.6656, 0.1653, 0.0148], ["C", 0.8305, 0.5008, 0.0147], ["C", 0.9979, 0.8317, 0.0144], ["C", 0.9988, 0.3328, 0.014], ["Si", 0.1658, 0.6667, 0.0582], ["Si", 0.3324, 0.9998, 0.0572], ["Si", 0.166, 0.1661, 0.0577], ["Si", 0.3325, 0.4999, 0.0581], ["Si", 0.4989, 0.8322, 0.0579], ["Si", 0.4998, 0.3334, 0.0582], ["Si", 0.6666, 0.6673, 0.0584], ["Si", 0.8332, 0.9999, 0.0577], ["Si", 0.6666, 0.1663, 0.0582], ["Si", 0.8331, 0.5006, 0.0583], ["Si", 0.9998, 0.8329, 0.058], ["Si", 0.9998, 0.333, 0.058], ["C", 0.1667, 0.5, 0.0726], ["C", 0.3333, 0.8333, 0.0726], ["C", 0.1667, 1.0, 0.0726], ["C", 0.3333, 0.3333, 0.0726], ["C", 0.5, 0.6667, 0.0726], ["C", 0.5, 0.1667, 0.0726], ["C", 0.6667, 0.5, 0.0726], ["C", 0.8333, 0.8333, 0.0726], ["C", 0.6667, 1.0, 0.0726], ["C", 0.8333, 0.3333, 0.0726], ["C", 0.0, 0.6667, 0.0726], ["C", 0.0, 0.1667, 0.0726], ["Si", 0.1667, 0.5, 0.1164], ["Si", 0.3333, 0.8333, 0.1164], ["Si", 0.1667, 1.0, 0.1164], ["Si", 0.3333, 0.3333, 0.1164], ["Si", 0.5, 0.6667, 0.1164], ["Si", 0.5, 0.1667, 0.1164], ["Si", 0.6667, 0.5, 0.1164], ["Si", 0.8333, 0.8333, 0.1164], ["Si", 0.6667, 1.0, 0.1164], ["Si", 0.8333, 0.3333, 0.1164], ["Si", 0.0, 0.6667, 0.1164], ["Si", 0.0, 0.1667, 0.1164], ["C", 0.1667, 0.6667, 0.131], ["C", 0.3333, 0.0, 0.131], ["C", 0.1667, 0.1667, 0.131], ["C", 0.3333, 0.5, 0.131], ["C", 0.5, 0.8333, 0.131], ["C", 0.5, 0.3333, 0.131], ["C", 0.6667, 0.6667, 0.131], ["C", 0.8333, 0.0, 0.131], ["C", 0.6667, 0.1667, 0.131], ["C", 0.8333, 0.5, 0.131], ["C", 0.0, 0.8333, 0.131], ["C", 0.0, 0.3333, 0.131], ["Si", 0.1667, 0.6667, 0.1747], ["Si", 0.3333, 0.0, 0.1747], ["Si", 0.1667, 0.1667, 0.1747], ["Si", 0.3333, 0.5, 0.1747], ["Si", 0.5, 0.8333, 0.1747], ["Si", 0.5, 0.3333, 0.1747], ["Si", 0.6667, 0.6667, 0.1747], ["Si", 0.8333, 0.0, 0.1747], ["Si", 0.6667, 0.1667, 0.1747], ["Si", 0.8333, 0.5, 0.1747], ["Si", 0.0, 0.8333, 0.1747], ["Si", 0.0, 0.3333, 0.1747], ["C", 1.0, 0.5, 0.1891], ["C", 0.1667, 0.8333, 0.1891], ["C", 0.0, 0.0, 0.1891], ["C", 0.1667, 0.3333, 0.1891], ["C", 0.3333, 0.6667, 0.1891], ["C", 0.3333, 0.1667, 0.1891], ["C", 0.5, 0.5, 0.1891], ["C", 0.6667, 0.8333, 0.1891], ["C", 0.5, 1.0, 0.1891], ["C", 0.6667, 0.3333, 0.1891], ["C", 0.8333, 0.6667, 0.1891], ["C", 0.8333, 0.1667, 0.1891], ["Si", 1.0, 0.5, 0.2328], ["Si", 0.1667, 0.8333, 0.2328], ["Si", 0.0, 0.0, 0.2328], ["Si", 0.1667, 0.3333, 0.2328], ["Si", 0.3333, 0.6667, 0.2328], ["Si", 0.3333, 0.1667, 0.2328], ["Si", 0.5, 0.5, 0.2328], ["Si", 0.6667, 0.8333, 0.2328], ["Si", 0.5, 1.0, 0.2328], ["Si", 0.6667, 0.3333, 0.2328], ["Si", 0.8333, 0.6667, 0.2328], ["Si", 0.8333, 0.1667, 0.2328], ["C", 0.1667, 0.6667, 0.2474], ["C", 0.3333, 0.0, 0.2474], ["C", 0.1667, 0.1667, 0.2474], ["C", 0.3333, 0.5, 0.2474], ["C", 0.5, 0.8333, 0.2474], ["C", 0.5, 0.3333, 0.2474], ["C", 0.6667, 0.6667, 0.2474], ["C", 0.8333, 0.0, 0.2474], ["C", 0.6667, 0.1667, 0.2474], ["C", 0.8333, 0.5, 0.2474], ["C", 0.0, 0.8333, 0.2474], ["C", 0.0, 0.3333, 0.2474], ["H", 0.1667, 0.6667, 0.2722], ["H", 0.3333, 0.0, 0.2722], ["H", 0.1667, 0.1667, 0.2722], ["H", 0.3333, 0.5, 0.2722], ["H", 0.5, 0.8333, 0.2722], ["H", 0.5, 0.3333, 0.2722], ["H", 0.6667, 0.6667, 0.2722], ["H", 0.8333, 0.0, 0.2722], ["H", 0.6667, 0.1667, 0.2722], ["H", 0.8333, 0.5, 0.2722], ["H", 0.0, 0.8333, 0.2722], ["H", 0.0, 0.3333, 0.2722], ["Hf", 0.0549, 0.5053, 0.7656], ["O", 0.8217, 0.6561, 0.6718], ["O", 0.1774, 0.5255, 0.7277], ["Ti", 0.1762, 0.1725, 0.7487], ["O", 0.8363, 0.8135, 0.9069], ["O", 0.1039, 0.6519, 0.852], ["Ti", 0.065, 0.001, 0.8195], ["Ti", 0.3454, 0.0292, 0.7006], ["O", 0.5623, 0.442, 0.8102], ["Hf", 0.3211, 0.4897, 0.7011], ["O", 0.6296, 0.2013, 0.7899], ["O", 0.8514, 0.0996, 0.9039], ["O", 0.5026, 0.5189, 0.9636], ["O", 0.8618, 0.8557, 0.8238], ["O", 0.8443, 0.3801, 0.7584], ["O", 0.8761, 0.365, 0.8376], ["O", 0.3075, 0.8603, 0.7242], ["O", 0.5717, 0.0989, 0.9054], ["O", 0.3081, 0.3518, 0.7347], ["O", 0.6625, 0.4869, 0.7359], ["Hf", 0.365, 0.357, 0.9326], ["O", 0.5037, 0.6167, 0.7277], ["O", 0.6906, 0.3225, 0.6714], ["O", 0.2954, 0.6535, 0.9622], ["O", 0.0178, 0.078, 0.8542], ["Hf", 0.1814, 0.8613, 0.7608], ["Ti", 0.2149, 0.3655, 0.8181], ["Ti", 0.8238, 0.8712, 0.7739], ["O", 0.0735, 0.4648, 0.909], ["Hf", 0.8109, 0.4931, 0.9362], ["O", 0.5328, 0.1683, 0.7203], ["Ti", 0.1641, 0.652, 0.9324], ["O", 0.6043, 0.8434, 0.9018], ["O", 0.2257, 0.0406, 0.7313], ["Hf", 0.6976, 0.6366, 0.829], ["O", 0.6369, 0.4904, 0.9159], ["Hf", 0.4011, 0.6738, 0.8746], ["O", 0.7474, 0.057, 0.8404], ["Hf", 0.6365, 0.6789, 0.9277], ["O", 0.0381, 0.6676, 0.7375], ["O", 0.1431, 0.1666, 0.7906], ["Hf", 0.809, 0.1991, 0.8073], ["O", 0.3171, 0.6547, 0.6733], ["Hf", 0.6569, 0.0096, 0.9325], ["O", 0.4995, 0.0084, 0.6713], ["Hf", 0.7912, 0.9432, 0.8693], ["Ti", 0.926, 0.5038, 0.8655], ["O", 0.1437, 0.9631, 0.9074], ["O", 0.3914, 0.8152, 0.8421], ["O", 0.8364, 0.1669, 0.9609], ["O", 0.3356, 0.148, 0.6714], ["Hf", 0.2092, 0.1244, 0.8786], ["Ti", 0.6398, 0.3032, 0.7517], ["O", 0.4315, 0.5563, 0.9087], ["Ti", 0.2305, 0.8036, 0.8302], ["O", 0.8037, 0.8345, 0.7293], ["O", 0.1402, 0.8054, 0.9607], ["Hf", 0.4976, 0.4896, 0.7656], ["Ti", 0.0033, 0.8451, 0.9317], ["O", 0.8188, 0.6689, 0.9616], ["O", 0.0097, 0.5212, 0.6711], ["O", 0.6069, 0.7169, 0.8552], ["O", 0.3093, 0.9892, 0.7958], ["O", 0.8233, 0.1484, 0.6687], ["O", 0.1708, 0.3357, 0.9613], ["O", 0.0172, 0.1374, 0.7303], ["O", 0.9912, 0.6623, 0.915], ["O", 0.2944, 0.2349, 0.836], ["O", 0.4579, 0.2755, 0.7666], ["O", 0.1609, 0.6963, 0.7905], ["O", 0.1854, 0.3424, 0.6714], ["O", 0.3437, 0.205, 0.9621], ["O", 0.1684, 0.2504, 0.9065], ["O", 0.2682, 0.4873, 0.85], ["O", 0.8153, 0.5781, 0.8528], ["O", 0.73, 0.0881, 0.7213], ["O", 0.3344, 0.4834, 0.7901], ["Hf", 0.4505, 0.2069, 0.812], ["O", 0.6612, 0.834, 0.9612], ["O", 0.1904, 0.849, 0.6717], ["Ti", 0.6668, 0.154, 0.6911], ["O", 0.0159, 0.8943, 0.7772], ["O", 0.6878, 0.8299, 0.6737], ["O", 0.0414, 0.35, 0.7963], ["Hf", 0.012, 0.2765, 0.9273], ["Hf", 0.8553, 0.0132, 0.7014], ["O", 0.2974, 0.738, 0.9036], ["O", 0.8175, 0.028, 0.7818], ["O", 0.5152, 0.9953, 0.9631], ["Hf", 0.6837, 0.6464, 0.7036], ["O", 0.7921, 0.3734, 0.8979], ["O", 0.9854, 0.4935, 0.9626], ["O", 0.6738, 0.3338, 0.9635], ["O", 0.406, 0.2466, 0.8987], ["O", 0.6671, 0.689, 0.7834], ["Hf", 0.1487, 0.6714, 0.6993], ["O", 0.9932, 0.0076, 0.671], ["Ti", 0.587, 0.2564, 0.8901], ["O", 0.5029, 0.5164, 0.6727], ["O", 0.0004, 0.9783, 0.9611], ["O", 0.5513, 0.212, 0.8503], ["O", 0.1641, 0.9431, 0.8447]]}, "definitions": "The barrier for holes is the channel's valence edge less the insulator's, and that for electrons is the insulator's conduction edge less the channel's. By our own rule, the glass's valence edge passes over one filled level for every 20 anions, which in oxides usually puts it 0.2 to 0.7 eV under the highest, and with nitrogen can put it further. Its conduction edge passes over up to as many empty levels that are spread over fewer than ten atoms.", "run_times": ["r²SCAN and HSE06 on the channel's crystal (8 atoms): 8 s on 16 vCPUs (Intel Xeon).", "melt, quench and vibrations of the glass with PET-MAD, 6 runs (105 atoms): 1,919 to 3,175 s each on 4 vCPUs (AMD EPYC).", "r²SCAN relaxation of the glass in the DFT code, 6 runs (105 atoms): 136 to 359 s each on 16 vCPUs (AMD EPYC).", "levels of the glass in the DFT code, once with HSE06 and twice with dielectric-dependent PBE0, 6 runs (105 atoms): 445 to 846 s each on 16 vCPUs (AMD EPYC, Intel Xeon).", "melt and quench of the insulator on the channel with PET-MAD, 10 runs (270 atoms): 903 to 2,953 s each on 16 vCPUs (AMD EPYC, Intel Xeon).", "r²SCAN relaxation of the stack in the DFT code, 10 runs (366 atoms): 216 to 554 s each on 16 vCPUs (AMD EPYC, Intel Xeon)."]}